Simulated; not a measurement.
{"formula": "CrP4", "space_group": "Cc", "property": "altermagnetism and spin splitting", "method": {"name": "r²SCAN", "program": "The DFT code and BoltzTraP2 26.3.1", "known_error": "Its classing of a given order agreed with a second analysis for all 137 antiferromagnets in our tests, and r²SCAN overstated the largest splitting by 40% in the one metal that we set against photoemission (Yang et al., arXiv:2405.12575)."}, "notes": ["These values belong to the calculated collinear order, which may well not be the real one, and another order would have others.", "The remaining notes are on the crystal's structure and ground state.", "r²SCAN can give a metal moments that are too large, or that the real one lacks, and can choose the wrong order."], "structure": {"cell": {"a": 5.193, "b": 10.81, "c": 11.2, "beta": 93.15}, "sites": [["Cr", "4a", 0, 0.1013, 0], ["Cr", "4a", 0.2371, 0.2396, 0.2361], ["P", "4a", 0.0404, 0.1019, 0.7888], ["P", "4a", 0.0474, 0.4092, 0.7686], ["P", "4a", 0.1888, 0.4444, 0.9603], ["P", "4a", 0.1911, 0.2436, 0.4502], ["P", "4a", 0.3048, 0.0595, 0.5301], ["P", "4a", 0.312, 0.2568, 0.0301], ["P", "4a", 0.4307, 0.1084, 0.7186], ["P", "4a", 0.4394, 0.4189, 0.7069]], "relaxed_in": "r²SCAN", "starting_structure": "a guess, made by putting other elements into another crystal's structure, and relaxing or resizing it with learned potentials"}, "values": {"is_altermagnet": true, "largest_spin_moment_within_a_sphere_μB": 2.05, "wave_type": "d", "mean_splitting_in_the_top_1_eV_of_filled_states_eV": 0.063, "mean_splitting_in_the_bottom_1_eV_of_empty_states_eV": 0.056, "largest_splitting_in_those_filled_states_eV": 0.308, "largest_spin_polarisation_of_a_current_percent": 15, "is_clearly_below_other_sorts_of_order": null, "best_other_order_less_best_altermagnet_meV_per_magnetic_atom": 10}, "ground_state": {"method": "r²SCAN", "program": "dft", "energy_above_hull_meV_per_atom": 0, "magnetic_order": "antiferromagnetic"}, "notes_on_the_results": {"notes": ["In the calculated order, spins are opposed in all of the Cr1–Cr2 pairs at 3.22 Å and in none at 3.62 Å. An element's sites are numbered as they come in the structure. The real crystal's pattern can be another.", "It is an altermagnet, of d-wave type. No translation or inversion takes one spin's atoms to the other's, but a glide reflection does. So the two spins' bands are split, with a sign that changes across two surfaces through Γ. Of the orders that were searched, the best that isn't an altermagnet lies 10 meV per Cr higher. An order that alternates from cell to cell is no altermagnet. For each of the 5 distinct ways to double the cell, the one that is most like this order was also run, with no atom moved from this order's own relaxed structure. The lowest of those, which alternates across the (1 1 −1) planes, lies 17 meV per Cr higher. The energy that is given for the best other order counts the lowest of the doubled cells too.", "The splittings leave out spin–orbit coupling, and are between each band and the same band of the other spin at its k-point. A mean splitting is over a mesh of 251 k-points that is skewed to keep off the planes where symmetry allows no splitting. The largest splitting found in the top 1 eV of the filled states is 0.31 eV, between −0.66 and −0.35 eV from the Fermi level, at a point near k = (0.25, 0.57, 0.05). Bands are paired in order of energy, which understates a splitting where they cross. By BoltzTraP2, at 300 K and with one relaxation time for both spins, a current is polarised by up to 15%, one way roughly along [3 2 0] and the other way roughly along [3 −2 0]. Here k is in the reciprocal axes of the conventional cell."]}, "run_times": {"this_property": ["r²SCAN single point with band energies (20 atoms, 320 k-points, bands at 125 k-points, spin-polarised): 86 s on 16 vCPUs (AMD EPYC).", "BoltzTraP2, band interpolation and Boltzmann transport for one spin (20 atoms, 4 bands, 326 irreducible k-points): 3 s on 16 vCPUs (AMD EPYC).", "r²SCAN single point, 6 runs (spin-polarised): from 50 s (20 atoms, 192 k-points) to 82 s (40 atoms, 96 k-points) on 16 vCPUs, summing to 6.0 min.", "Together these used 2.0 vCPU-hours."]}}